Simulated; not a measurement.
{"formula": "Fr2KGaCl6", "space_group": "Fm-3m", "property": "band gap", "method": {"name": "HSE06, without phonons or spin–orbit coupling, but for the values that name the coupling", "program": "dft"}, "notes": ["The change that spin–orbit coupling makes to the gap is from HSE06 made self-consistent with it.", "The remaining notes are on the crystal's structure and ground state.", "Nearly all the compounds of Fr from which the hull is built are copies of like elements' compounds, so a missing competing phase is likelier than usual."], "structure": {"cell": {"a": 10.657}, "sites": [["Fr", "8c", 0.25, 0.25, 0.25], ["K", "4a", 0, 0, 0], ["Ga", "4b", 0.5, 0.5, 0.5], ["Cl", "24e", 0.2774, 0, 0]], "relaxed_in": "r²SCAN+rVV10", "starting_structure": "a guess, made by putting other elements into another crystal's structure, with its cell estimated from like compounds, by learned potentials and a fit to DFT's volumes"}, "values": {"band_gap_eV": 4.89, "gap_type": "direct", "valence_top_at": "Γ", "conduction_bottom_at": "Γ", "least_direct_gap_eV": 4.89, "band_gap_with_spin_orbit_eV": 4.86, "least_direct_gap_with_spin_orbit_eV": 4.86}, "ground_state": {"method": "r²SCAN+rVV10", "program": "dft", "energy_above_hull_meV_per_atom": 10, "band_gap_eV": 4.01, "band_gap_with_spin_orbit_eV": 3.98, "magnetic_order": "none"}, "notes_on_the_results": {"on_the_method": {"known_error": "In our tests on ten ionic halides to which it gave 4 to 6 eV, HSE06 was 1.1 to 2.6 eV narrower than the measured band gap."}}, "run_times": {"this_property": ["HSE06 single point with band energies (10 atoms, 16 k-points, bands at 2 k-points): 9 s on 16 vCPUs (Intel Xeon).", "HSE06 single point (10 atoms, 16 k-points): 8 s on 16 vCPUs (Intel Xeon).", "HSE06+SOC single point (10 atoms, 16 k-points): 80 s on 32 vCPUs (Intel Xeon).", "Together these used 47 vCPU-minutes."]}}